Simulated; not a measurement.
{"formula": "Li2CaTa2O7", "space_group": "Cmcm", "property": "elastic stiffness", "method": {"name": "r²SCAN, from the stresses under small strains with the atoms relaxed, at 0 K", "program": "dft", "known_error": "In our tests of r²SCAN on semiconductors and insulators without moments, the bulk modulus was typically 6% from the measured one (167 crystals), and the shear modulus 4%, mostly too high (57)."}, "notes": ["The values leave out spin–orbit coupling.", "The remaining notes are on the crystal's structure and ground state.", "A real form can lie above another if it is made at high pressure or temperature. DFT can also misrank two forms, as r²SCAN puts rutile above anatase, and hcp Co above bcc.", "In a wide-gap oxide of Ti, V, Nb, Ta, Mo or W, the gap in r²SCAN is typically 0 to 15% below the measured edge of absorption, by our tests."], "caution": "Some of these results are doubtful; see the notes after them.", "values": {"bulk_modulus_GPa": null, "shear_modulus_GPa": null, "young_modulus_GPa": null, "poisson_ratio": null, "elastically_stable": null, "elastic_constants_GPa": null, "density_g_per_cm3": 6.37}, "structure": {"cell": {"a": 18.077, "b": 5.511, "c": 5.529}, "sites": [["Li", "8e", 0.237, 0, 0], ["Ca", "4c", 0, 0.2499, 0.25], ["Ta", "8g", 0.1127, 0.7461, 0.25], ["O", "4c", 0, 0.8312, 0.25], ["O", "8e", 0.1198, 0, 0], ["O", "8e", 0.4158, 0, 0], ["O", "8g", 0.2147, 0.6961, 0.25]], "relaxed_in": "r²SCAN", "starting_structure": "a calculated one from the Materials Project"}, "ground_state": {"method": "r²SCAN", "program": "dft", "energy_above_hull_meV_per_atom": 6, "magnetic_order": "none"}, "notes_on_the_results": {"notes": ["A strain of about 1% moves atoms by up to 0.24 Å, too far for the stresses to be taken as linear in it, so there are no reliable elastic constants. The crystal is very soft along that motion, or unstable. Atoms of the site O2, counting that element's sites in the structure's order, move furthest, one of them roughly along [011], under the strain ε₂ = −1%, ε₅ = +1.5% (x along a and y in the plane of a and b).", "A linear fit to the stresses all the same gives, in GPa, C₁₁ = 170, C₁₂ = 74.0, C₁₃ = 66.4, C₂₂ = 267, C₂₃ = 107, C₃₃ = 307, C₄₄ = 122, C₅₅ = 76.7, C₆₆ = 80.2 (atoms relaxed under strains of about 1%, x along a and y in the plane of a and b). Hill's mean of those gives a bulk modulus of 132 GPa and a shear modulus of 86.5 GPa. These numbers may be far off, and don't count as results.", "The remaining notes are on the crystal's structure and ground state.", "The crystal lies 6 meV per atom above another structure of this formula, one from the Materials Project in space group Pnma."]}, "run_times": {"this_property": ["r²SCAN relaxation in a fixed cell for the elastic constants, 6 runs (24 atoms, 72 k-points): from 20 s (6 steps) to 25 s (8 steps) on 16 vCPUs (AMD EPYC), summing to 2.2 min."]}}